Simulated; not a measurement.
{"material": "amorphous Ge₀.₉Zr₀.₁O₂ on monolayer WSe₂", "family": "amorphous insulators on monolayer channels", "design": {"channel": "WSe2", "host": "Ge", "guest": "Zr", "share": 0.1, "nitrogen": 0}, "what": "one periodic stack of amorphous Ge₀.₉Zr₀.₁O₂ and monolayer WSe₂, with two interfaces", "formula": "W12Zr4Ge40H8O92Se24", "method": "A stack is periodic, with one perfect trigonal prismatic sheet of 12 formula units between the two faces of a film of the insulator. The film was melted and quenched alone by the learned potential PET-MAD, with every mass set to 25 u, and four hydrogens on each face, which extra anions balance (two H₂O in an oxide). Restraints kept it within 21 Å, the anions apart, and each hydrogen on an anion near its face. That potential, with D3's dispersion, laid the sheet on the film and set the stack's height. Then r²SCAN+rVV10 relaxed its atoms for up to about eight steps at Γ, and r²SCAN at one other k-point lined up the sheet and the film's middle by the potentials at their atoms. The insulator's edges are medians over 6 cells of the glass alone, which PET-MAD quenched and r²SCAN relaxed. They are from PBE0 with 1/ε∞ of exact exchange, in one snapshot of PET-MAD's zero-point and 300 K vibrations. The sheet is cut from the 2H crystal, as r²SCAN+rVV10 relaxes that. Its edges are the free sheet's in HSE06, each moved as spin–orbit coupling moves r²SCAN's. The code is our DFT code, but for the crystal, the spin–orbit shifts and the glass's ε∞, which are VASP's.", "check_against_measurements": {"summary": "This method failed its check, against 20 barriers for holes by photoemission on MoS₂ and WS₂ of one or more layers. A change of insulator was 1.31 eV off (root mean square), where 0.5 was allowed and predicting no change gives 1.28. The values were 1.0 eV off, and the worst, one each of TiO₂ and ZnO, 2.5 eV. Three changes of channel on silica were 0.95 eV off, against 0.57. Six conduction edges by internal photoemission were from 0.4 eV too low to 1.4 eV too high. These figures are from before hydrogen was tethered to the anions in the melt. The channel's gap, which the barrier for electrons subtracts, is unchecked, as are the density, the permittivity and the bonds.", "properties": {}}, "caveats": ["The barriers rest on the dipoles of the film's faces, which the potential and the assumed amount of hydrogen set, and the standard errors leave that out. The potential feels no long-range field, and nothing keeps a film unpolarised. So a stack's barriers are for the film's middle, between faces whose own can differ by 2 eV. An insulator that is grown on a sheet may meet it quite differently, and its screening of the sheet's gap isn't included.", "A stack has a gap if r²SCAN gives it over 0.3 eV at its one k-point. The others are averaged in, and the mean is unsound if they are the majority.", "By our own rule, a cell is partly crystallised if its cations' strongest Bragg peak is over half a perfect crystal's. Glassy ones have 0.15 to 0.4 of it, and some lie between.", "The hybrid's gaps of these glasses can miss those of real films by about 2 eV either way. Silica's is 9.9 eV against a measured 8.9 (Afanas'ev and Stesmans, 2000).", "The quick quench leaves defects in some films, such as molecules of water, or silicon with under four anions."], "this_stack": {"electron_barrier_ev": -0.096, "hole_barrier_ev": 4.855, "r2scan_gap_at_one_k_point_ev": 0.638}, "mean_of_all_stacks": {"electron_barrier_ev": 0.016, "hole_barrier_ev": 4.746, "percent_with_a_gap": 100.0}, "partly_crystallised": false, "strongest_bragg_peak_of_the_cations": 0.21, "closest_pair_across_without_hydrogen": {"atoms": "Se–O", "angstrom": 2.84}, "hydrogens_on_no_anion": 0, "quench_ps": 15.0, "structure_from_learned_potential": {"lattice_angstrom": [[11.424, 0.0, 0.0], [-5.712, 9.894, 0.0], [0.0, 0.0, 27.649]], "sites_fractional": [["W", 0.193, 0.6687, 0.0569], ["Se", 0.8597, 0.3368, 0.9978], ["Se", 0.8619, 0.3375, 0.1177], ["W", 0.3604, 0.0031, 0.0574], ["Se", 0.026, 0.6689, 0.997], ["Se", 0.0275, 0.6698, 0.1172], ["W", 0.1931, 0.1688, 0.0573], ["Se", 0.8598, 0.8352, 0.9968], ["Se", 0.8599, 0.8362, 0.1174], ["W", 0.3608, 0.5029, 0.0563], ["Se", 0.0271, 0.1695, 0.9971], ["Se", 0.0268, 0.1698, 0.1173], ["W", 0.5274, 0.8364, 0.0571], ["Se", 0.1933, 0.5025, 0.9965], ["Se", 0.1949, 0.5026, 0.1163], ["W", 0.5273, 0.3364, 0.0572], ["Se", 0.1935, 0.0019, 0.9973], ["Se", 0.1931, 0.0024, 0.1172], ["W", 0.6934, 0.6693, 0.0572], ["Se", 0.3607, 0.3353, 0.997], ["Se", 0.3597, 0.3362, 0.117], ["W", 0.8611, 0.0025, 0.0569], ["Se", 0.5279, 0.6706, 0.9966], ["Se", 0.5259, 0.6694, 0.1171], ["W", 0.6941, 0.1705, 0.0576], ["Se", 0.3606, 0.8365, 0.997], ["Se", 0.3591, 0.8349, 0.1168], ["W", 0.8601, 0.5035, 0.0577], ["Se", 0.5277, 0.1696, 0.9972], ["Se", 0.5268, 0.1701, 0.1173], ["W", 0.0258, 0.8355, 0.0572], ["Se", 0.6941, 0.5029, 0.9972], ["Se", 0.6932, 0.503, 0.1177], ["W", 0.0275, 0.3366, 0.0571], ["Se", 0.6944, 0.0039, 0.9973], ["Se", 0.6952, 0.0031, 0.1166], ["O", 0.3198, 0.481, 0.5254], ["Ge", 0.9027, 0.7084, 0.2824], ["Zr", 0.3844, 0.952, 0.7896], ["Ge", 0.4086, 0.9316, 0.2461], ["Ge", 0.4213, 0.4282, 0.6646], ["O", 0.2609, 0.494, 0.3318], ["Ge", 0.0568, 0.9175, 0.6762], ["O", 0.1607, 0.148, 0.4919], ["O", 0.1111, 0.6454, 0.7327], ["O", 0.7673, 0.9807, 0.2395], ["O", 0.5356, 0.2464, 0.6814], ["O", 0.6421, 0.3734, 0.7803], ["O", 0.3303, 0.403, 0.8274], ["O", 0.7759, 0.6324, 0.5118], ["O", 0.4413, 0.3061, 0.5024], ["O", 0.5613, 0.031, 0.6319], ["O", 0.8195, 0.7041, 0.6059], ["O", 0.314, 0.158, 0.7993], ["O", 0.976, 0.3509, 0.7348], ["O", 0.371, 0.5491, 0.6563], ["O", 0.8171, 0.4661, 0.6971], ["Ge", 0.3131, 0.2161, 0.459], ["Ge", 0.8839, 0.9703, 0.744], ["Ge", 0.3486, 0.2691, 0.848], ["O", 0.5404, 0.0003, 0.2902], ["Ge", 0.555, 0.784, 0.7636], ["Ge", 0.8673, 0.4308, 0.6405], ["O", 0.7576, 0.4352, 0.5975], ["O", 0.2921, 0.1041, 0.318], ["O", 0.3099, 0.3475, 0.427], ["Ge", 0.6169, 0.2806, 0.8338], ["O", 0.2208, 0.1855, 0.891], ["O", 0.0075, 0.3431, 0.3799], ["Ge", 0.6724, 0.0644, 0.2446], ["O", 0.0722, 0.0204, 0.6278], ["O", 0.3469, 0.8769, 0.3743], ["O", 0.0645, 0.2041, 0.5735], ["O", 0.8539, 0.2697, 0.6419], ["O", 0.9361, 0.1566, 0.3079], ["O", 0.2661, 0.5397, 0.7579], ["O", 0.0916, 0.5458, 0.2005], ["Ge", 0.4416, 0.7229, 0.6529], ["O", 0.7931, 0.7733, 0.4228], ["O", 0.7731, 0.0901, 0.4019], ["Zr", 0.7936, 0.3848, 0.2869], ["O", 0.5196, 0.1764, 0.3712], ["O", 0.5674, 0.6719, 0.3614], ["O", 0.3815, 0.3769, 0.726], ["O", 0.6411, 0.0251, 0.5342], ["O", 0.2977, 0.6062, 0.4303], ["Ge", 0.3763, 0.4803, 0.7707], ["Ge", 0.4623, 0.4662, 0.5153], ["O", 0.5126, 0.0143, 0.4498], ["O", 0.4519, 0.8235, 0.797], ["O", 0.8322, 0.9122, 0.3348], ["Ge", 0.2444, 0.7234, 0.4044], ["O", 0.188, 0.8938, 0.8013], ["Ge", 0.9248, 0.1674, 0.3704], ["Ge", 0.1771, 0.9921, 0.2765], ["Ge", 0.5456, 0.0952, 0.6855], ["O", 0.5861, 0.2949, 0.281], ["Ge", 0.9444, 0.2405, 0.687], ["O", 0.1813, 0.0324, 0.7158], ["O", 0.6851, 0.1804, 0.727], ["O", 0.8746, 0.9623, 0.8798], ["O", 0.0769, 0.3495, 0.4711], ["O", 0.0386, 0.7374, 0.5399], ["Ge", 0.7418, 0.7541, 0.3616], ["O", 0.8064, 0.399, 0.359], ["O", 0.064, 0.046, 0.2575], ["O", 0.0121, 0.0287, 0.7896], ["O", 0.8541, 0.5612, 0.2517], ["O", 0.8532, 0.0738, 0.708], ["Ge", 0.1496, 0.1988, 0.6248], ["O", 0.5368, 0.9917, 0.2001], ["O", 0.536, 0.6277, 0.7778], ["O", 0.5404, 0.5828, 0.4673], ["O", 0.5301, 0.1042, 0.8275], ["O", 0.3164, 0.7542, 0.2495], ["O", 0.557, 0.8109, 0.7019], ["O", 0.7697, 0.3319, 0.8638], ["O", 0.1441, 0.5783, 0.5183], ["O", 0.1231, 0.6241, 0.3624], ["O", 0.8909, 0.1031, 0.4974], ["Ge", 0.0493, 0.1871, 0.4635], ["O", 0.3019, 0.0744, 0.4322], ["O", 0.6782, 0.4786, 0.4237], ["O", 0.5463, 0.5114, 0.5709], ["O", 0.8034, 0.0078, 0.603], ["O", 0.0343, 0.4761, 0.8192], ["O", 0.8511, 0.8089, 0.2467], ["O", 0.4104, 0.9804, 0.7214], ["O", 0.9995, 0.4415, 0.2869], ["Zr", 0.3974, 0.494, 0.3756], ["O", 0.99, 0.3162, 0.9012], ["O", 0.445, 0.378, 0.3404], ["Ge", 0.915, 0.3258, 0.8473], ["O", 0.193, 0.7823, 0.4537], ["O", 0.0813, 0.791, 0.6551], ["Ge", 0.6734, 0.332, 0.7227], ["Ge", 0.0969, 0.47, 0.3372], ["Ge", 0.0665, 0.659, 0.4905], ["O", 0.8647, 0.1708, 0.8165], ["O", 0.9021, 0.853, 0.7095], ["Ge", 0.7833, 0.0105, 0.8432], ["Ge", 0.4174, 0.0334, 0.4059], ["O", 0.0715, 0.8237, 0.296], ["Ge", 0.2178, 0.5041, 0.484], ["O", 0.8008, 0.6546, 0.3339], ["O", 0.5358, 0.7912, 0.6008], ["Ge", 0.0982, 0.5017, 0.76], ["O", 0.735, 0.9029, 0.7849], ["Ge", 0.6348, 0.9674, 0.5911], ["O", 0.3087, 0.7562, 0.6552], ["Ge", 0.6821, 0.5371, 0.6065], ["O", 0.5984, 0.5057, 0.6628], ["O", 0.6393, 0.9701, 0.8755], ["O", 0.289, 0.9819, 0.2334], ["Zr", 0.7032, 0.1061, 0.4665], ["O", 0.9362, 0.9178, 0.5354], ["Ge", 0.7081, 0.6227, 0.4549], ["Ge", 0.9195, 0.0526, 0.5555], ["O", 0.7583, 0.2958, 0.4602], ["Ge", 0.1395, 0.6816, 0.6701], ["Ge", 0.1614, 0.0208, 0.7781], ["Ge", 0.8987, 0.7564, 0.5489], ["Ge", 0.8988, 0.0013, 0.2797], ["O", 0.5113, 0.3177, 0.8694], ["Ge", 0.8012, 0.428, 0.4202], ["O", 0.0414, 0.5383, 0.635], ["O", 0.3258, 0.2895, 0.6263], ["Ge", 0.4624, 0.2407, 0.3245], ["O", 0.7734, 0.2354, 0.2415], ["O", 0.9406, 0.5687, 0.4478], ["O", 0.0262, 0.1223, 0.4053], ["O", 0.1047, 0.2671, 0.6734], ["H", 0.757, 0.7596, 0.2377], ["H", 0.3461, 0.7196, 0.2757], ["H", 0.1713, 0.6255, 0.2123], ["H", 0.0517, 0.4961, 0.2309], ["H", 0.9647, 0.9959, 0.8671], ["H", 0.2545, 0.2132, 0.9238], ["H", 0.0745, 0.3191, 0.8945], ["H", 0.5956, 0.0178, 0.8619]]}, "structure_after_r2scan": {"lattice_angstrom": [[11.424, 0.0, 0.0], [-5.712, 9.894, 0.0], [0.0, 0.0, 27.649]], "sites_fractional": [["W", 0.2323, 0.7179, 0.0529], ["Se", 0.9, 0.3873, 0.9945], ["Se", 0.9006, 0.386, 0.1152], ["W", 0.4014, 0.0527, 0.0537], ["Se", 0.065, 0.7182, 0.9933], ["Se", 0.0682, 0.72, 0.1145], ["W", 0.2342, 0.2199, 0.0544], ["Se", 0.9003, 0.8858, 0.9939], ["Se", 0.9006, 0.8856, 0.1147], ["W", 0.4014, 0.5529, 0.053], ["Se", 0.0675, 0.2192, 0.9945], ["Se", 0.0673, 0.2196, 0.115], ["W", 0.5672, 0.886, 0.0535], ["Se", 0.2328, 0.5508, 0.9928], ["Se", 0.236, 0.5533, 0.1135], ["W", 0.5673, 0.3852, 0.0541], ["Se", 0.2338, 0.0525, 0.9942], ["Se", 0.2342, 0.0523, 0.1143], ["W", 0.7337, 0.7191, 0.054], ["Se", 0.401, 0.385, 0.9934], ["Se", 0.4011, 0.3871, 0.1143], ["W", 0.9007, 0.0525, 0.0543], ["Se", 0.5685, 0.7202, 0.993], ["Se", 0.5665, 0.7195, 0.1141], ["W", 0.734, 0.2195, 0.0544], ["Se", 0.4006, 0.8858, 0.9929], ["Se", 0.3976, 0.883, 0.113], ["W", 0.9005, 0.5531, 0.0547], ["Se", 0.5684, 0.2193, 0.9935], ["Se", 0.5667, 0.2184, 0.1148], ["W", 0.0665, 0.8851, 0.054], ["Se", 0.734, 0.5523, 0.9939], ["Se", 0.7331, 0.5524, 0.1148], ["W", 0.067, 0.3862, 0.0543], ["Se", 0.735, 0.0537, 0.9937], ["Se", 0.7337, 0.052, 0.1143], ["O", 0.3103, 0.4736, 0.5264], ["Ge", 0.9045, 0.7011, 0.2835], ["Zr", 0.3638, 0.9301, 0.7903], ["Ge", 0.412, 0.929, 0.2467], ["Ge", 0.4082, 0.4122, 0.665], ["O", 0.2668, 0.5017, 0.3323], ["Ge", 0.0396, 0.8998, 0.6759], ["O", 0.1532, 0.1386, 0.4934], ["O", 0.0988, 0.6281, 0.7343], ["O", 0.7688, 0.9736, 0.2406], ["O", 0.5203, 0.2298, 0.6807], ["O", 0.6204, 0.3542, 0.7803], ["O", 0.3096, 0.3794, 0.8274], ["O", 0.7603, 0.6165, 0.5141], ["O", 0.4333, 0.2987, 0.504], ["O", 0.5474, 0.0126, 0.6334], ["O", 0.8076, 0.6907, 0.6071], ["O", 0.2992, 0.1407, 0.7979], ["O", 0.9568, 0.3337, 0.7343], ["O", 0.3582, 0.5335, 0.657], ["O", 0.8005, 0.4502, 0.6976], ["Ge", 0.3061, 0.2078, 0.4604], ["Ge", 0.8652, 0.953, 0.7437], ["Ge", 0.3264, 0.245, 0.8488], ["O", 0.5442, 0.9981, 0.2912], ["Ge", 0.5387, 0.7646, 0.7645], ["Ge", 0.8518, 0.4148, 0.6413], ["O", 0.7451, 0.4227, 0.5978], ["O", 0.2938, 0.0877, 0.3216], ["O", 0.3036, 0.341, 0.4292], ["Ge", 0.5959, 0.2592, 0.8336], ["O", 0.1892, 0.1561, 0.8874], ["O", 0.0192, 0.341, 0.3803], ["Ge", 0.6751, 0.0586, 0.2449], ["O", 0.0595, 0.0023, 0.6267], ["O", 0.3451, 0.8704, 0.3767], ["O", 0.0495, 0.1891, 0.5749], ["O", 0.8371, 0.2532, 0.6416], ["O", 0.9303, 0.1488, 0.3087], ["O", 0.2477, 0.5158, 0.7569], ["O", 0.0926, 0.5591, 0.1996], ["Ge", 0.4282, 0.7072, 0.6535], ["O", 0.791, 0.7651, 0.4255], ["O", 0.7743, 0.0972, 0.4034], ["Zr", 0.7936, 0.3769, 0.2874], ["O", 0.5182, 0.1744, 0.3757], ["O", 0.5696, 0.6589, 0.3642], ["O", 0.368, 0.3587, 0.7259], ["O", 0.6336, 0.0153, 0.5357], ["O", 0.2903, 0.5976, 0.4321], ["Ge", 0.359, 0.4585, 0.7713], ["Ge", 0.4522, 0.4582, 0.5159], ["O", 0.5083, 0.0076, 0.4519], ["O", 0.4319, 0.8018, 0.7963], ["O", 0.8287, 0.9065, 0.3373], ["Ge", 0.2393, 0.7168, 0.406], ["O", 0.1671, 0.8753, 0.7989], ["Ge", 0.9247, 0.1656, 0.3708], ["Ge", 0.1787, 0.9829, 0.278], ["Ge", 0.5301, 0.0786, 0.6863], ["O", 0.5858, 0.2885, 0.2844], ["Ge", 0.9234, 0.2201, 0.6874], ["O", 0.1658, 0.0167, 0.7143], ["O", 0.6699, 0.1664, 0.7271], ["O", 0.8656, 0.946, 0.8777], ["O", 0.0656, 0.3373, 0.4736], ["O", 0.0274, 0.7269, 0.5406], ["Ge", 0.7448, 0.7475, 0.3634], ["O", 0.8057, 0.3877, 0.3608], ["O", 0.0676, 0.0428, 0.2635], ["O", 0.9987, 0.0193, 0.7866], ["O", 0.8473, 0.5523, 0.2531], ["O", 0.8283, 0.0538, 0.7083], ["Ge", 0.1334, 0.1807, 0.6259], ["O", 0.5404, 0.9878, 0.201], ["O", 0.5175, 0.6071, 0.7779], ["O", 0.5334, 0.576, 0.4687], ["O", 0.5128, 0.0831, 0.8262], ["O", 0.3157, 0.7527, 0.2534], ["O", 0.5419, 0.7934, 0.7026], ["O", 0.7512, 0.3153, 0.8618], ["O", 0.1302, 0.5656, 0.5188], ["O", 0.1165, 0.6177, 0.3648], ["O", 0.8817, 0.0915, 0.498], ["Ge", 0.0415, 0.1765, 0.4645], ["O", 0.2964, 0.0655, 0.4349], ["O", 0.6677, 0.4686, 0.4236], ["O", 0.5305, 0.4993, 0.5729], ["O", 0.7909, 0.9921, 0.6041], ["O", 0.0192, 0.4545, 0.82], ["O", 0.8548, 0.8058, 0.2497], ["O", 0.395, 0.9655, 0.7223], ["O", 0.9999, 0.44, 0.2878], ["Zr", 0.3945, 0.4865, 0.3764], ["O", 0.9578, 0.278, 0.9007], ["O", 0.4324, 0.3642, 0.3409], ["Ge", 0.8948, 0.3044, 0.8472], ["O", 0.1862, 0.774, 0.4555], ["O", 0.0646, 0.7716, 0.6567], ["Ge", 0.6555, 0.3168, 0.723], ["Ge", 0.0995, 0.4696, 0.3373], ["Ge", 0.0567, 0.65, 0.4908], ["O", 0.8397, 0.1501, 0.8149], ["O", 0.8846, 0.8373, 0.7084], ["Ge", 0.7696, 0.9936, 0.8442], ["Ge", 0.4133, 0.0272, 0.4078], ["O", 0.074, 0.8137, 0.2964], ["Ge", 0.2069, 0.4936, 0.4846], ["O", 0.8093, 0.6521, 0.3369], ["O", 0.5223, 0.7765, 0.6013], ["Ge", 0.0814, 0.4809, 0.7608], ["O", 0.7182, 0.882, 0.7849], ["Ge", 0.6226, 0.953, 0.5919], ["O", 0.2934, 0.7383, 0.6559], ["Ge", 0.6689, 0.5242, 0.6068], ["O", 0.5853, 0.4895, 0.6634], ["O", 0.6206, 0.9419, 0.8747], ["O", 0.2915, 0.979, 0.2344], ["Zr", 0.6996, 0.1034, 0.4676], ["O", 0.9208, 0.9029, 0.5357], ["Ge", 0.6999, 0.6122, 0.4557], ["Ge", 0.9053, 0.0382, 0.556], ["O", 0.7512, 0.2928, 0.4633], ["Ge", 0.1249, 0.6641, 0.6718], ["Ge", 0.1454, 0.0061, 0.7768], ["Ge", 0.8858, 0.7425, 0.5498], ["Ge", 0.8977, 0.9928, 0.2813], ["O", 0.4891, 0.2932, 0.8695], ["Ge", 0.7928, 0.4198, 0.4206], ["O", 0.0265, 0.5204, 0.6368], ["O", 0.3093, 0.2738, 0.627], ["Ge", 0.4598, 0.2313, 0.3267], ["O", 0.7752, 0.2303, 0.2426], ["O", 0.9278, 0.5649, 0.4489], ["O", 0.0189, 0.112, 0.4065], ["O", 0.0831, 0.2416, 0.6752], ["H", 0.7689, 0.7596, 0.2331], ["H", 0.3584, 0.7174, 0.2743], ["H", 0.1755, 0.6321, 0.2129], ["H", 0.0502, 0.504, 0.2282], ["H", 0.9616, 0.0099, 0.8751], ["H", 0.2102, 0.1292, 0.9184], ["H", 0.0552, 0.3207, 0.9019], ["H", 0.5777, 0.9919, 0.8627]]}, "definitions": "The barrier for holes is the channel's valence edge less the insulator's, and that for electrons is the insulator's conduction edge less the channel's. By our own rule, the glass's valence edge passes over one filled level for every 20 anions, which in oxides usually puts it 0.2 to 0.7 eV under the highest, and with nitrogen can put it further. Its conduction edge passes over up to as many empty levels that are spread over fewer than ten atoms.", "run_times": ["r²SCAN and HSE06 on the channel in our DFT code, 2 runs (3 to 12 atoms): 24 to 45 s each on 16 vCPUs (AMD EPYC, Intel Xeon).", "melt, quench and vibrations of the glass with PET-MAD, 6 runs (114 atoms): 2,086 to 2,244 s each on 4 vCPUs (AMD EPYC).", "r²SCAN relaxation of the glass in our DFT code, 6 runs (114 atoms): 181 to 609 s each on 16 vCPUs (AMD EPYC, Intel Xeon).", "levels of the glass in our DFT code, once with HSE06 and twice with dielectric-dependent PBE0, 6 runs (114 atoms): 412 to 1,887 s each on 16 vCPUs (AMD EPYC, Intel Xeon).", "melt and quench of the film with PET-MAD, 16 runs (144 atoms): 1,118 to 3,330 s each on 4 vCPUs (AMD EPYC, Intel Xeon).", "relaxation of the sheet on the film with PET-MAD and D3, 16 runs (180 atoms): 287 to 1,591 s each on 4 vCPUs (AMD EPYC, Intel Xeon).", "r²SCAN+rVV10 relaxation of the stack in our DFT code, 16 runs (180 atoms): 99 to 253 s each on 16 vCPUs (AMD EPYC, Intel Xeon)."]}